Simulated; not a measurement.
{"formula": "TaFeSi", "space_group": "Cmcm", "property": "relaxed structure and formation energy", "method": {"name": "r²SCAN", "program": "dft", "known_error": "On magnetic metals in our tests, it missed measured formation enthalpies by 0.08 eV per atom and volumes by 2% on average. Its competing phases and elements may have used any of our builds. Put on one zero, their energies agreed within 0.13 meV per atom in nine of ten, but about one magnetic run in fifty ended in another state."}, "notes": ["A learned potential took the relaxation's first steps, and DFT finished it. No distortion of lower symmetry was looked for, except any that an order of spins or orbitals brings, so the crystal may be unstable against one.", "The values with spin–orbit coupling rest on a further run, with no atom moved and the spins started along c. All the others leave it out.", "The hull is built from a list of measured and predicted phases of these elements, in the same method. Most of those were relaxed by a learned potential and then loosely by DFT, which in a few left the potential's cell as it was.", "In our tests the cohesive energies of 22 transition metals missed by 0.4 eV per atom on average, and a compound carries its elements' errors in proportion.", "The states at the Fermi level are averaged over about 0.1 eV.", "The formation energy is relative to bcc Ta, ferromagnetic bcc Fe and diamond Si.", "r²SCAN puts the magnetic metals Cr, Fe and Co too low in energy beside many of their compounds, so one that has been made can seem unstable, most of all where that element is among its competing phases. In our tests, the formation energies of CoSb, Co₂P, Zr₂Co, HfCo₂, FeGe, FeSi and Cr₃Si lay about 0.1 to 0.2 eV per atom above measured ones, but those of Pt's alloys with Cr or Fe (CrPt₃, FePt, FePt₃ and Fe₃Pt) lay about as far below.", "r²SCAN can give a metal moments that are too large, or that the real one lacks, and can choose the wrong order."], "caution": "Some of these results are doubtful; see the notes after them.", "structure": {"cell": {"a": 3.67, "b": 9.091, "c": 4.846}, "sites": [["Ta", "4c", 0, 0.287, 0.25], ["Fe", "4a", 0, 0, 0], ["Si", "4c", 0, 0.5845, 0.25]], "relaxed_in": "r²SCAN", "before_relaxation": {"source": "a calculated one from the Alexandria database", "space_group": "Cmcm", "cell": {"a": 3.604, "b": 9.142, "c": 4.921}, "sites": [["Ta", "4c", 0, 0.2896, 0.25], ["Fe", "4a", 0, 0, 0], ["Si", "4c", 0, 0.5836, 0.25]]}}, "values": {"formation_energy_eV_per_atom": -0.488, "energy_above_hull_meV_per_atom": 39, "cohesive_energy_eV_per_atom": 6.25, "band_gap_eV": 0.0, "states_at_fermi_level_per_eV_per_atom": 0.46, "unenhanced_sommerfeld_coefficient_mJ_per_K2_per_mol_of_atoms": 1.09, "density_g_per_cm3": 10.88, "volume_Å3_per_atom": 13.47, "magnetic_order": "antiferromagnetic", "kind_of_order_is_decided_in_this_method": true, "net_moment_μB_per_formula_unit": 0.0, "formation_energy_with_spin_orbit_eV_per_atom": -0.49, "band_gap_with_spin_orbit_eV": 0.0, "states_at_fermi_level_with_spin_orbit_per_eV_per_atom": 0.46, "dimensions_of_bonding": 3, "is_polar": false, "nearest_neighbours_Å": {"Fe–Si": 2.33, "Ta–Si": 2.6}, "neighbours": {"Ta": "5 Si (2 at 2.60, 2 at 2.69 and 1 at 2.70 Å), 6 Fe (2 at 2.88 and 4 at 2.93 Å) and 4 Ta at 3.11 Å", "Fe": "4 Si at 2.33 Å, 2 Fe at 2.42 Å and 6 Ta (2 at 2.88 and 4 at 2.93 Å) [icosahedron]", "Si": "4 Fe at 2.33 Å and 5 Ta (2 at 2.60, 2 at 2.69 and 1 at 2.70 Å)"}, "shortest_distances_of_other_pairs_Å": {"Si–Si": 2.87}, "lowest_mixture_of_other_formulas": [{"formula": "Ta5Si3", "space_group": "I4/mcm", "share_of_atoms": 0.49, "formation_energy_eV_per_atom": -0.669, "structure_is_from": "the Materials Project"}, {"formula": "Fe3Si", "space_group": "Pm-3n", "share_of_atoms": 0.408, "formation_energy_eV_per_atom": -0.217, "structure_is_from": "our own calculations"}, {"formula": "Ta4Fe4Si7", "space_group": "I4/mmm", "share_of_atoms": 0.102, "formation_energy_eV_per_atom": -0.473, "structure_is_from": "the Materials Project"}], "energy_above_that_mixture_meV_per_atom": -24}, "notes_on_the_results": {"notes": ["The crystal lies 39 meV per atom above another structure of this formula, one from the Materials Project in space group Pnma. That structure has a formation energy of −0.527 eV per atom and 13.6 Å³ per atom, and is listed with 12 atoms in its primitive cell. On its own mesh of k-points, that structure's gap is zero in r²SCAN. The Materials Project or the COD lists a sample in that space group.", "The Fe₃Si in the mixture lies 15 meV per atom below a measured form, which is in space group Fm-3m (COD 9015475).", "In its magnetic order, a distortion strains the crystal by up to 0.3% and shifts atoms by up to 0.01 Å, which is averaged out in the structure that is given."]}, "run_times": {"relaxation_and_ground_state": ["The learned potential PET-OMat, first guess at the structure, which DFT may not use (6 atoms): 10 s on 4 vCPUs (AMD EPYC).", "r²SCAN single point, 14 runs: from 9 s (6 atoms, 384 k-points, light settings) to 53 s (12 atoms, 192 k-points, spin-polarised, light settings) on 4 vCPUs (Intel Xeon), summing to 6.0 min.", "r²SCAN single point, 9 runs (spin-polarised): from 7 s (12 atoms, 210 k-points, light settings) to 31 s (12 atoms, 540 k-points) on 16 vCPUs (Intel Xeon), summing to 2.5 min.", "r²SCAN relaxation, 5 runs (spin-polarised): from 8 s (6 atoms, 400 k-points, 7 steps) to 70 s (12 atoms, 240 k-points, 7 steps) on 16 vCPUs (Intel Xeon), summing to 2.2 min.", "r²SCAN single point, 2 runs (spin-polarised, light settings): 33 s (6 atoms, 384 k-points) and 4.0 min (12 atoms, 192 k-points) on 4 vCPUs (Intel Xeon).", "r²SCAN single point (12 atoms, 192 k-points, spin-polarised, light settings): 15 s on 16 vCPUs (Intel Xeon).", "r²SCAN relaxation, with its SCF unconverged (6 atoms, 480 k-points, spin-polarised, 2 steps): 2.1 min on 16 vCPUs (Intel Xeon).", "r²SCAN relaxation (6 atoms, 480 k-points, spin-polarised, 2 steps): 1.9 min on 16 vCPUs (Intel Xeon).", "r²SCAN single point with band energies (12 atoms, 540 k-points, bands at 388 k-points, spin-polarised): 38 s on 16 vCPUs (Intel Xeon).", "r²SCAN single point with density of states (12 atoms, 120 k-points, 960-point k-mesh for the density of states, spin-polarised): 21 s on 16 vCPUs (Intel Xeon).", "r²SCAN+SOC single point with density of states (12 atoms, 120 k-points, 960-point k-mesh for the density of states): 79 s on 16 vCPUs (Intel Xeon).", "Together these used 3.7 vCPU-hours."]}}